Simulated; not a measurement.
{"formula": "Rb2K6Au2O", "space_group": "P-31m", "property": "Bader charges", "method": {"name": "r²SCAN, with Bader's analysis of the density", "program": "our DFT code", "known_error": "In our tests on over 100 crystals, our DFT code's and VASP's mean charges of an element differed by 0.01 e in the median, and by about 0.3 e at most, in perchlorates, where our DFT code's match a calculation with all the electrons."}, "notes": ["A Bader charge is not an oxidation state: in a salt it's usually smaller, and in an alloy it also counts how the atoms share the space.", "Our own script averages the atoms' charges, and gives any maximum of the density on a bond between two like atoms of a non-metal or metalloid to those atoms.", "Electrons between the atoms, as in an electride, count as an atom's unless the density has a maximum there.", "The values leave out spin–orbit coupling."], "structure": {"cell": {"a": 8.411, "c": 8.383}, "sites": [["Rb", "2c", "1/3", "2/3", 0], ["K", "6k", 0.2629, 0, 0.3353], ["Au", "2d", "1/3", "2/3", 0.5], ["O", "1b", 0, 0, 0.5]], "relaxed_in": "r²SCAN", "starting_structure": "a calculated one from the Alexandria database"}, "values": {"mean_charges_e": {"Rb": -0.17, "K": 0.69, "Au": -1.16, "O": -1.52}, "mean_basin_volumes_Å3": {"Rb": 91.3, "K": 29.9, "Au": 64.1, "O": 23.6}}, "ground_state": {"method": "r²SCAN", "program": "our DFT code", "energy_above_hull_meV_per_atom": 58, "magnetic_order": "none"}, "notes_on_the_results": {"notes": ["The remaining notes are on the crystal's structure and ground state.", "The crystal's relaxation began in space group C2/m with 11 atoms in the primitive cell, and ended within 0.03 Å of the higher symmetry of space group P-31m."]}, "run_times": {"this_property": ["Our DFT code, r²SCAN single point with Bader charges (11 atoms, 180 k-points): 17 s on 16 vCPUs (Intel Xeon)."]}}